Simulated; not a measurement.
{"formula": "HfAuZn", "space_group": "P-62m", "property": "Bader charges", "method": {"name": "r²SCAN, with Bader's analysis of the density", "program": "our DFT code", "known_error": "In our tests on over 100 crystals, our DFT code's and VASP's mean charges of an element differed by 0.01 e in the median, and by about 0.3 e at most, in perchlorates, where our DFT code's match a calculation with all the electrons."}, "notes": ["Sites are numbered by element in the order of the structure's list, and are given only where an element's atoms differ by 0.05 e or more.", "A Bader charge is not an oxidation state: in a salt it's usually smaller, and in an alloy it also counts how the atoms share the space.", "Our own script averages the atoms' charges, and gives any maximum of the density on a bond between two like atoms of a non-metal or metalloid to those atoms.", "Electrons between the atoms, as in an electride, count as an atom's unless the density has a maximum there.", "The values leave out spin–orbit coupling."], "values": {"mean_charges_e": {"Hf": 1.79, "Au": -1.8, "Zn": 0.01}, "charges_of_unlike_sites_e": {"Au1": -1.48, "Au2": -1.96}, "mean_basin_volumes_Å3": {"Hf": 14.1, "Au": 24.5, "Zn": 14.6}}, "structure": {"cell": {"a": 7.248, "c": 3.511}, "sites": [["Hf", "3f", 0.3926, 0, 0], ["Au", "1a", 0, 0, 0], ["Au", "2d", "1/3", "2/3", 0.5], ["Zn", "3g", 0.7291, 0, 0.5]], "relaxed_in": "r²SCAN", "starting_structure": "a calculated one from the Open Quantum Materials Database"}, "ground_state": {"method": "r²SCAN", "program": "our DFT code", "energy_above_hull_meV_per_atom": 0, "magnetic_order": "none"}, "run_times": {"this_property": ["Our DFT code, r²SCAN single point with Bader charges (9 atoms, 686 k-points): 43 s on 4 vCPUs (AMD EPYC)."]}}